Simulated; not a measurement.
{"formula": "Pm2Sm3PuN6", "space_group": "C2/m", "property": "band gap", "method": {"name": "HSE06, without phonons or spin–orbit coupling", "program": "our DFT code", "known_error": "In our tests HSE06 left no gap in two magnets that are measured to have one of about 1 eV or more."}, "notes": ["The calculation keeps the crystal's symmetry, so it could miss a gap that needs orbitals or charges to order, or atoms to pair.", "The remaining notes are on the crystal's structure and ground state.", "Pm and Sm are calculated as trivalent, with their 4f electrons held in the core, so those moments and levels are left out. Their PAW files are pslibrary's, regenerated with an added f projector that was set by agreement with VASP.", "A partly filled 5f shell has several states in r²SCAN, and a calculation can end in one that is up to 0.1 eV per atom above the lowest, with another gap and another ranking of the magnetic orders. In our tests, r²SCAN's volumes for metals with moments on plutonium ran from 6% too small to 10% too large.", "The ground state's moments on plutonium are the spins alone, without the orbital moments that spin–orbit coupling brings. The real moments on plutonium, and their order, may be quite different, and in many such metals they vanish.", "DFT can miss strong correlation in the 5f bands of plutonium, so the real states at the Fermi level may be quite different.", "The ground state's values with spin–orbit coupling are our DFT code's without it, plus the changes that VASP finds in r²SCAN, since our DFT code can't add it with our PAW files that hold 4f electrons in the core.", "r²SCAN can give a metal moments that are too large, or that the real one lacks, and can choose the wrong order."], "caution": "The crystal's structure or ground state is in some doubt; see the notes after the results.", "structure": {"cell": {"a": 6.181, "b": 10.702, "c": 6.182, "beta": 109.49}, "sites": [["Pm", "4g", 0, 0.1667, 0], ["Sm", "2c", 0, 0, 0.5], ["Sm", "4h", 0, 0.3342, 0.5], ["Pu", "2b", 0, 0.5, 0], ["N", "4i", 0.2604, 0, 0.2467], ["N", "8j", 0.2426, 0.3395, 0.2462]], "relaxed_in": "r²SCAN", "starting_structure": "a calculated one from the Alexandria database"}, "values": {"band_gap_eV": 0.0}, "ground_state": {"method": "r²SCAN", "program": "our DFT code", "energy_above_hull_meV_per_atom": 0, "band_gap_eV": 0.0, "band_gap_with_spin_orbit_eV": 0.0, "magnetic_order_without_4f_moments": "ferromagnetic", "kind_of_order_is_decided_in_this_method": false}, "notes_on_the_results": {"notes": ["Neither spin has a gap at the Fermi level in HSE06.", "The remaining notes are on the crystal's structure and ground state.", "The magnetic order is undecided, since the lowest states are too close to rank with confidence."]}, "run_times": {"this_property": ["Our DFT code, HSE06 single point with band energies, 4 runs (12 atoms, 84 k-points, bands at 7 k-points, spin-polarised): 9.3 to 32 min each on 16 vCPUs, summing to 84 min.", "Our DFT code, PBEsol+U single point, 3 runs (12 atoms, 18 k-points, spin-polarised): 18 to 27 s each on 4 vCPUs (Intel Xeon), summing to 64 s.", "Our DFT code, PBEsol+U search for the lowest filling of the orbitals (12 atoms, 18 k-points, spin-polarised, light settings): 90 s on 4 vCPUs (Intel Xeon).", "Together these used 23 vCPU-hours."]}}